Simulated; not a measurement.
{"formula": "Y2ScAlO6", "space_group": "P2_1/c", "property": "infrared spectrum", "method": {"name": "r²SCAN, from the harmonic vibrations at Γ and the Born charges", "program": "dft", "known_error": "In our tests of r²SCAN on 200 measured infrared and Raman lines of 41 crystals, half of the frequencies were within 1.6% and nine in ten within 7%, soft ones worst, but no intensity was compared with a measurement."}, "notes": ["By symmetry, the optical modes are 12Ag + 12Bg, seen in Raman spectra alone; and 17Au + 16Bu, seen in infrared spectra alone.", "Only a few kinds of bond are examined in naming a mode's motion, so it may also stretch others.", "The lines are at their harmonic, transverse frequencies. Stability away from Γ wasn't calculated. Intensities are areas, averaged over directions and for a mole of the formula as it's written. A relative one has the largest as 100, and is null where symmetry forbids the line. Brackets give the direction of the field that is absorbed. Only the main shares of the kinetic energy are given.", "The remaining notes are on the crystal's structure and ground state.", "The gap in r²SCAN is typically 20 to 30% too narrow, by our tests."], "values": {"infrared_active_lines": 33, "strongest_line_cm-1": 452, "its_intensity_km_per_mol": 1087, "total_intensity_km_per_mol": 9580, "highest_polar_longitudinal_frequency_cm-1": 721, "lines": [{"frequency_cm-1": 117, "symmetry": "Au (∥ b)", "relative_intensity": 0, "raman_active": false, "kinetic_energy": "Y 77%, O 16%"}, {"frequency_cm-1": 142, "symmetry": "Au (∥ b)", "relative_intensity": 1, "raman_active": false, "kinetic_energy": "Y 77%, Sc 15%"}, {"frequency_cm-1": 148, "symmetry": "Ag", "relative_intensity": null, "raman_active": true, "kinetic_energy": "Y 93%"}, {"frequency_cm-1": 153, "symmetry": "Bg", "relative_intensity": null, "raman_active": true, "kinetic_energy": "Y 95%"}, {"frequency_cm-1": 154, "symmetry": "Bu (⊥ b)", "relative_intensity": 3, "raman_active": false, "kinetic_energy": "Y 73%, Sc 20%"}, {"frequency_cm-1": 168, "symmetry": "Ag", "relative_intensity": null, "raman_active": true, "kinetic_energy": "Y 93%"}, {"frequency_cm-1": 176, "symmetry": "Ag", "relative_intensity": null, "raman_active": true, "kinetic_energy": "Y 71%, O 29%"}, {"frequency_cm-1": 178, "symmetry": "Bu (⊥ b)", "relative_intensity": 63, "raman_active": false, "kinetic_energy": "O 63%, Y 28%"}, {"frequency_cm-1": 186, "symmetry": "Bg", "relative_intensity": null, "raman_active": true, "kinetic_energy": "Y 71%, O 29%"}, {"frequency_cm-1": 202, "symmetry": "Au (∥ b)", "relative_intensity": 2, "raman_active": false, "kinetic_energy": "O 51%, Y 20%, Sc 17%"}, {"frequency_cm-1": 212, "symmetry": "Bu (⊥ b)", "relative_intensity": 78, "raman_active": false, "kinetic_energy": "O 47%, Y 37%"}, {"frequency_cm-1": 213, "symmetry": "Bg", "relative_intensity": null, "raman_active": true, "kinetic_energy": "Y 95%"}, {"frequency_cm-1": 229, "symmetry": "Bu (⊥ b)", "relative_intensity": 6, "raman_active": false, "kinetic_energy": "Sc 39%, Al 22%, Y 20%"}, {"frequency_cm-1": 243, "symmetry": "Au (∥ b)", "relative_intensity": 61, "raman_active": false, "kinetic_energy": "Y 43%, O 38%"}, {"frequency_cm-1": 257, "symmetry": "Bg", "relative_intensity": null, "raman_active": true, "kinetic_energy": "O 83%, Y 17%"}, {"frequency_cm-1": 270, "symmetry": "Au (∥ b)", "relative_intensity": 11, "raman_active": false, "kinetic_energy": "Sc 74%, O 18%"}, {"frequency_cm-1": 274, "symmetry": "Ag", "relative_intensity": null, "raman_active": true, "kinetic_energy": "O 70%, Y 30%"}, {"frequency_cm-1": 299, "symmetry": "Au (∥ b)", "relative_intensity": 6, "raman_active": false, "kinetic_energy": "O 50%, Al 40%"}, {"frequency_cm-1": 305, "symmetry": "Au (∥ b)", "relative_intensity": 0, "raman_active": false, "kinetic_energy": "O 57%, Sc 27%"}, {"frequency_cm-1": 309, "symmetry": "Bg", "relative_intensity": null, "raman_active": true, "kinetic_energy": "O 95%"}, {"frequency_cm-1": 323, "symmetry": "Ag", "relative_intensity": null, "raman_active": true, "kinetic_energy": "O 93%"}, {"frequency_cm-1": 331, "symmetry": "Bu (⊥ b)", "relative_intensity": 58, "raman_active": false, "kinetic_energy": "Sc 49%, O 37%"}, {"frequency_cm-1": 333, "symmetry": "Bu (⊥ b)", "relative_intensity": 52, "raman_active": false, "kinetic_energy": "Sc 45%, O 43%"}, {"frequency_cm-1": 335, "symmetry": "Au (∥ b)", "relative_intensity": 43, "raman_active": false, "kinetic_energy": "O 66%, Sc 24%"}, {"frequency_cm-1": 358, "symmetry": "Ag", "relative_intensity": null, "raman_active": true, "kinetic_energy": "O 97%"}, {"frequency_cm-1": 359, "symmetry": "Bu (⊥ b)", "relative_intensity": 28, "raman_active": false, "kinetic_energy": "Sc 43%, O 35%"}, {"frequency_cm-1": 363, "symmetry": "Bg", "relative_intensity": null, "raman_active": true, "kinetic_energy": "O 92%"}, {"frequency_cm-1": 366, "symmetry": "Au (∥ b)", "relative_intensity": 31, "raman_active": false, "kinetic_energy": "O 52%, Sc 39%"}, {"frequency_cm-1": 376, "symmetry": "Bu (⊥ b)", "relative_intensity": 27, "raman_active": false, "kinetic_energy": "O 77%"}, {"frequency_cm-1": 392, "symmetry": "Bg", "relative_intensity": null, "raman_active": true, "kinetic_energy": "O 95%"}, {"frequency_cm-1": 392, "symmetry": "Bu (⊥ b)", "relative_intensity": 58, "raman_active": false, "kinetic_energy": "O 72%, Al 17%"}, {"frequency_cm-1": 393, "symmetry": "Au (∥ b)", "relative_intensity": 28, "raman_active": false, "kinetic_energy": "O 64%, Sc 20%"}, {"frequency_cm-1": 406, "symmetry": "Au (∥ b)", "relative_intensity": 45, "raman_active": false, "kinetic_energy": "O 70%, Al 19%"}, {"frequency_cm-1": 426, "symmetry": "Ag", "relative_intensity": null, "raman_active": true, "kinetic_energy": "O 97%"}, {"frequency_cm-1": 433, "symmetry": "Bu (⊥ b)", "relative_intensity": 37, "raman_active": false, "kinetic_energy": "Al 58%, O 26%, Sc 15%", "motion": "stretches Al–O"}, {"frequency_cm-1": 442, "symmetry": "Au (∥ b)", "relative_intensity": 43, "raman_active": false, "kinetic_energy": "Al 69%, O 19%", "motion": "stretches Al–O"}, {"frequency_cm-1": 452, "symmetry": "Bu (⊥ b)", "relative_intensity": 100, "raman_active": false, "kinetic_energy": "Al 65%, O 25%", "motion": "stretches Al–O"}, {"frequency_cm-1": 463, "symmetry": "Ag", "relative_intensity": null, "raman_active": true, "kinetic_energy": "O 100%", "motion": "stretches Al–O"}, {"frequency_cm-1": 471, "symmetry": "Ag", "relative_intensity": null, "raman_active": true, "kinetic_energy": "O 100%"}, {"frequency_cm-1": 472, "symmetry": "Bu (⊥ b)", "relative_intensity": 11, "raman_active": false, "kinetic_energy": "O 55%, Al 35%"}, {"frequency_cm-1": 474, "symmetry": "Bg", "relative_intensity": null, "raman_active": true, "kinetic_energy": "O 100%", "motion": "stretches Al–O"}, {"frequency_cm-1": 493, "symmetry": "Ag", "relative_intensity": null, "raman_active": true, "kinetic_energy": "O 100%"}, {"frequency_cm-1": 503, "symmetry": "Au (∥ b)", "relative_intensity": 22, "raman_active": false, "kinetic_energy": "Al 50%, O 37%", "motion": "stretches Al–O"}, {"frequency_cm-1": 507, "symmetry": "Bg", "relative_intensity": null, "raman_active": true, "kinetic_energy": "O 99%"}, {"frequency_cm-1": 517, "symmetry": "Ag", "relative_intensity": null, "raman_active": true, "kinetic_energy": "O 100%"}, {"frequency_cm-1": 518, "symmetry": "Bu (⊥ b)", "relative_intensity": 17, "raman_active": false, "kinetic_energy": "O 60%, Al 36%", "motion": "stretches Al–O"}, {"frequency_cm-1": 526, "symmetry": "Au (∥ b)", "relative_intensity": 0, "raman_active": false, "kinetic_energy": "O 78%, Al 20%", "motion": "stretches Al–O"}, {"frequency_cm-1": 557, "symmetry": "Bg", "relative_intensity": null, "raman_active": true, "kinetic_energy": "O 100%"}, {"frequency_cm-1": 563, "symmetry": "Bu (⊥ b)", "relative_intensity": 8, "raman_active": false, "kinetic_energy": "O 93%"}, {"frequency_cm-1": 567, "symmetry": "Au (∥ b)", "relative_intensity": 5, "raman_active": false, "kinetic_energy": "O 95%"}, {"frequency_cm-1": 571, "symmetry": "Bu (⊥ b)", "relative_intensity": 15, "raman_active": false, "kinetic_energy": "O 94%"}, {"frequency_cm-1": 576, "symmetry": "Au (∥ b)", "relative_intensity": 7, "raman_active": false, "kinetic_energy": "O 92%"}, {"frequency_cm-1": 599, "symmetry": "Bu (⊥ b)", "relative_intensity": 15, "raman_active": false, "kinetic_energy": "O 91%"}, {"frequency_cm-1": 619, "symmetry": "Au (∥ b)", "relative_intensity": 0, "raman_active": false, "kinetic_energy": "O 65%, Al 21%"}, {"frequency_cm-1": 647, "symmetry": "Bg", "relative_intensity": null, "raman_active": true, "kinetic_energy": "O 96%"}, {"frequency_cm-1": 679, "symmetry": "Bg", "relative_intensity": null, "raman_active": true, "kinetic_energy": "O 100%", "motion": "stretches Al–O"}, {"frequency_cm-1": 696, "symmetry": "Ag", "relative_intensity": null, "raman_active": true, "kinetic_energy": "O 100%", "motion": "stretches Al–O"}]}, "structure": {"cell": {"a": 5.293, "b": 5.548, "c": 9.266, "beta": 124.55}, "sites": [["Y", "4e", 0.2666, 0.062, 0.7498], ["Sc", "2a", 0, 0, 0], ["Al", "2d", 0.5, 0, 0.5], ["O", "4e", 0.1537, 0.039, 0.2617], ["O", "4e", 0.2624, 0.6884, 0.0544], ["O", "4e", 0.3736, 0.2083, 0.0584]], "relaxed_in": "r²SCAN", "starting_structure": "a calculated one from the Alexandria database"}, "ground_state": {"method": "r²SCAN", "program": "dft", "energy_above_hull_meV_per_atom": 31, "magnetic_order": "none"}, "notes_on_the_results": {"notes": ["The Born charges, as means over directions and each element's atoms, are 3.80 for Y, 3.72 for Sc, 3.25 for Al and −2.43 for O. A line's dipole needn't follow from the mean Born charges, since their principal values run from −2.92 to −1.92 for O."]}, "run_times": {"this_property": ["r²SCAN DFPT Γ-point phonons, permittivity and Born charges with their ground state (20 atoms, 48 k-points, further k-points of its own for the field's response): 38 s on 16 vCPUs (AMD EPYC)."]}}